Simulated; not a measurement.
{"formula": "CdBeTe2", "space_group": "Pna2_1", "property": "infrared spectrum", "method": {"name": "r²SCAN+rVV10, from the harmonic vibrations at Γ and the Born charges, with the response to a field in r²SCAN", "program": "dft", "known_error": "In our tests of r²SCAN on 200 measured infrared and Raman lines of 41 crystals, half of the frequencies were within 1.6% and nine in ten within 7%, soft ones worst, but no intensity was compared with a measurement."}, "notes": ["By symmetry, the optical modes are 12A2, seen in Raman spectra alone; and 11A1 + 11B1 + 11B2, seen in both Raman and infrared spectra.", "Only a few kinds of bond are examined in naming a mode's motion, so it may also stretch others.", "The lines are at their harmonic, transverse frequencies. Stability away from Γ wasn't calculated. Intensities are areas, averaged over directions and for a mole of the formula as it's written. A relative one has the largest as 100, and is null where symmetry forbids the line. Brackets give the direction of the field that is absorbed. Only the main shares of the kinetic energy are given.", "The values leave out spin–orbit coupling.", "The remaining notes are on the crystal's structure and ground state.", "The gap in r²SCAN+rVV10 is typically 20 to 30% too narrow, by our tests.", "With spin–orbit coupling a gap in r²SCAN+rVV10 is usually too narrow, so it needn't be nearer the real one than the gap without."], "caution": "Some of these results are doubtful; see the notes after them.", "values": {"infrared_active_lines": 33, "strongest_line_cm-1": 430, "its_intensity_km_per_mol": 180, "total_intensity_km_per_mol": 1057, "highest_polar_longitudinal_frequency_cm-1": 465, "lines": [{"frequency_cm-1": 39, "symmetry": "B1 (∥ a)", "relative_intensity": 0, "raman_active": true, "kinetic_energy": "Te 55%, Cd 44%"}, {"frequency_cm-1": 40, "symmetry": "A2", "relative_intensity": null, "raman_active": true, "kinetic_energy": "Te 54%, Cd 45%"}, {"frequency_cm-1": 40, "symmetry": "A1 (∥ c)", "relative_intensity": 0, "raman_active": true, "kinetic_energy": "Cd 50%, Te 50%"}, {"frequency_cm-1": 48, "symmetry": "A1 (∥ c)", "relative_intensity": 0, "raman_active": true, "kinetic_energy": "Cd 53%, Te 47%"}, {"frequency_cm-1": 55, "symmetry": "A2", "relative_intensity": null, "raman_active": true, "kinetic_energy": "Cd 58%, Te 42%"}, {"frequency_cm-1": 58, "symmetry": "B2 (∥ b)", "relative_intensity": 0, "raman_active": true, "kinetic_energy": "Cd 55%, Te 44%"}, {"frequency_cm-1": 60, "symmetry": "B1 (∥ a)", "relative_intensity": 0, "raman_active": true, "kinetic_energy": "Te 51%, Cd 48%"}, {"frequency_cm-1": 65, "symmetry": "A2", "relative_intensity": null, "raman_active": true, "kinetic_energy": "Cd 53%, Te 46%"}, {"frequency_cm-1": 67, "symmetry": "B2 (∥ b)", "relative_intensity": 0, "raman_active": true, "kinetic_energy": "Cd 61%, Te 38%"}, {"frequency_cm-1": 80, "symmetry": "A1 (∥ c)", "relative_intensity": 1, "raman_active": true, "kinetic_energy": "Te 81%"}, {"frequency_cm-1": 83, "symmetry": "B1 (∥ a)", "relative_intensity": 6, "raman_active": true, "kinetic_energy": "Te 64%, Cd 32%"}, {"frequency_cm-1": 87, "symmetry": "A2", "relative_intensity": null, "raman_active": true, "kinetic_energy": "Te 91%"}, {"frequency_cm-1": 92, "symmetry": "A1 (∥ c)", "relative_intensity": 8, "raman_active": true, "kinetic_energy": "Te 71%, Cd 26%"}, {"frequency_cm-1": 96, "symmetry": "B2 (∥ b)", "relative_intensity": 6, "raman_active": true, "kinetic_energy": "Te 67%, Cd 29%"}, {"frequency_cm-1": 110, "symmetry": "B1 (∥ a)", "relative_intensity": 1, "raman_active": true, "kinetic_energy": "Te 84%"}, {"frequency_cm-1": 111, "symmetry": "A2", "relative_intensity": null, "raman_active": true, "kinetic_energy": "Te 81%, Cd 17%"}, {"frequency_cm-1": 125, "symmetry": "B2 (∥ b)", "relative_intensity": 0, "raman_active": true, "kinetic_energy": "Te 97%"}, {"frequency_cm-1": 125, "symmetry": "A2", "relative_intensity": null, "raman_active": true, "kinetic_energy": "Te 90%"}, {"frequency_cm-1": 129, "symmetry": "A1 (∥ c)", "relative_intensity": 0, "raman_active": true, "kinetic_energy": "Te 98%"}, {"frequency_cm-1": 138, "symmetry": "B1 (∥ a)", "relative_intensity": 0, "raman_active": true, "kinetic_energy": "Te 80%, Cd 19%"}, {"frequency_cm-1": 143, "symmetry": "B2 (∥ b)", "relative_intensity": 1, "raman_active": true, "kinetic_energy": "Te 96%"}, {"frequency_cm-1": 146, "symmetry": "A1 (∥ c)", "relative_intensity": 4, "raman_active": true, "kinetic_energy": "Te 54%, Cd 46%"}, {"frequency_cm-1": 147, "symmetry": "B2 (∥ b)", "relative_intensity": 23, "raman_active": true, "kinetic_energy": "Te 55%, Cd 44%"}, {"frequency_cm-1": 149, "symmetry": "A1 (∥ c)", "relative_intensity": 0, "raman_active": true, "kinetic_energy": "Te 55%, Cd 45%"}, {"frequency_cm-1": 150, "symmetry": "A2", "relative_intensity": null, "raman_active": true, "kinetic_energy": "Te 60%, Cd 40%"}, {"frequency_cm-1": 150, "symmetry": "B1 (∥ a)", "relative_intensity": 9, "raman_active": true, "kinetic_energy": "Te 54%, Cd 46%"}, {"frequency_cm-1": 150, "symmetry": "B1 (∥ a)", "relative_intensity": 9, "raman_active": true, "kinetic_energy": "Te 65%, Cd 35%"}, {"frequency_cm-1": 154, "symmetry": "A1 (∥ c)", "relative_intensity": 21, "raman_active": true, "kinetic_energy": "Te 65%, Cd 35%"}, {"frequency_cm-1": 154, "symmetry": "B2 (∥ b)", "relative_intensity": 0, "raman_active": true, "kinetic_energy": "Te 62%, Cd 38%"}, {"frequency_cm-1": 155, "symmetry": "A2", "relative_intensity": null, "raman_active": true, "kinetic_energy": "Te 63%, Cd 37%"}, {"frequency_cm-1": 158, "symmetry": "A2", "relative_intensity": null, "raman_active": true, "kinetic_energy": "Te 63%, Cd 37%"}, {"frequency_cm-1": 159, "symmetry": "B1 (∥ a)", "relative_intensity": 2, "raman_active": true, "kinetic_energy": "Te 69%, Cd 31%"}, {"frequency_cm-1": 160, "symmetry": "B2 (∥ b)", "relative_intensity": 0, "raman_active": true, "kinetic_energy": "Te 64%, Cd 35%"}, {"frequency_cm-1": 400, "symmetry": "B2 (∥ b)", "relative_intensity": 6, "raman_active": true, "kinetic_energy": "Be 96%", "motion": "stretches Be–Te"}, {"frequency_cm-1": 407, "symmetry": "B1 (∥ a)", "relative_intensity": 97, "raman_active": true, "kinetic_energy": "Be 94%", "motion": "stretches Be–Te"}, {"frequency_cm-1": 412, "symmetry": "A1 (∥ c)", "relative_intensity": 16, "raman_active": true, "kinetic_energy": "Be 96%", "motion": "stretches Be–Te"}, {"frequency_cm-1": 418, "symmetry": "A2", "relative_intensity": null, "raman_active": true, "kinetic_energy": "Be 96%", "motion": "stretches Be–Te"}, {"frequency_cm-1": 418, "symmetry": "A1 (∥ c)", "relative_intensity": 64, "raman_active": true, "kinetic_energy": "Be 94%", "motion": "stretches Be–Te"}, {"frequency_cm-1": 421, "symmetry": "A2", "relative_intensity": null, "raman_active": true, "kinetic_energy": "Be 95%", "motion": "stretches Be–Te"}, {"frequency_cm-1": 429, "symmetry": "B2 (∥ b)", "relative_intensity": 51, "raman_active": true, "kinetic_energy": "Be 98%", "motion": "stretches Be–Te"}, {"frequency_cm-1": 430, "symmetry": "A1 (∥ c)", "relative_intensity": 100, "raman_active": true, "kinetic_energy": "Be 96%", "motion": "stretches Be–Te"}, {"frequency_cm-1": 433, "symmetry": "B1 (∥ a)", "relative_intensity": 50, "raman_active": true, "kinetic_energy": "Be 97%", "motion": "stretches Be–Te"}, {"frequency_cm-1": 452, "symmetry": "B2 (∥ b)", "relative_intensity": 88, "raman_active": true, "kinetic_energy": "Be 97%", "motion": "stretches Be–Te"}, {"frequency_cm-1": 452, "symmetry": "A2", "relative_intensity": null, "raman_active": true, "kinetic_energy": "Be 98%", "motion": "stretches Be–Te"}, {"frequency_cm-1": 456, "symmetry": "B1 (∥ a)", "relative_intensity": 23, "raman_active": true, "kinetic_energy": "Be 98%", "motion": "stretches Be–Te"}]}, "structure": {"cell": {"a": 7.326, "b": 8.611, "c": 7.044}, "sites": [["Cd", "4a", 0.0871, 0.1232, 0], ["Be", "4a", 0.0735, 0.6261, 0.0023], ["Te", "4a", 0.0592, 0.6021, 0.6542], ["Te", "4a", 0.1062, 0.1479, 0.602]], "relaxed_in": "r²SCAN+rVV10", "starting_structure": "a calculated one from the Alexandria database"}, "ground_state": {"method": "r²SCAN+rVV10", "program": "dft", "energy_above_hull_meV_per_atom": 18, "magnetic_order": "none"}, "notes_on_the_results": {"notes": ["The second strongest line, at 407 cm⁻¹, is 97% as strong as the strongest, so a small error could make them change places.", "The Born charges, as means over directions and each element's atoms, are 2.11 for Cd, 1.55 for Be and −1.83 for Te."]}, "run_times": {"this_property": ["r²SCAN+rVV10 finite-difference Γ-point phonons with their ground state (16 atoms, 36 k-points): 3.0 min on 16 vCPUs (AMD EPYC).", "r²SCAN DFPT permittivity and Born charges with their ground state (16 atoms, 36 k-points, further k-points of its own for the field's response): 63 s on 16 vCPUs (AMD EPYC).", "Together these used 65 vCPU-minutes."]}}